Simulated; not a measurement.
{"series": "Exchange of hydroxide, oxide or water for HF, to give Si(IV) with n × fluoride, at a net charge of 0", "what_changes": "the number of ligands, n", "about": "These values are gathered from the members' own records, and the series may have further members that aren't given here. A pair of members is compared in the methods that have both. The methods disagree on it if two put it in opposite orders, each by more than any stated margin, and it's otherwise too close to tell if one is within that margin. Signs are counted likewise. A percentage is null where the mean size is within the margin. Agreement between methods doesn't show that they're right.", "quantities": [{"quantity": "log₁₀ K of exchange, with 12 outer waters", "methods_and_checks": ["Single points in def2-TZVPD and SMD water, with any CCSD(T) in a local approximation (DLPNO) and near its basis limit, on B3LYP-D4's structures and vibrations of the lowest forms that a learned potential proposed, at 25 °C. Any CCSD(T) has ωB97M-V's outer waters. All methods share their arrangements, which scatter by about 6 kJ/mol a solute, so small differences between members may be chance. We found too few measured constants of this sort to check it. As a rough guide, this is the check of our binding constants. Against 553 binding constants that were measured, or follow from measured constants, ωB97M-V's values with 12 outer waters were 2.5 powers of ten off on average (50% of their mean size), with a mean error of +1.8."], "members": [{"member": "n = 1", "note": "[Si(OH)₄] + HF ⇌ [SiF(OH)₃] + H₂O.", "ωB97M-V": 2.5, "PBE0-D3(BJ)": 1.9, "r²SCAN-D4": 1.5, "CCSD(T)": 2.7}, {"member": "n = 2", "note": "[SiF(OH)₃] + HF ⇌ [SiF₂(OH)₂(H₂O)].", "ωB97M-V": 0.4, "PBE0-D3(BJ)": -1.8, "r²SCAN-D4": -0.9}, {"member": "n = 3", "note": "[SiF₂(OH)₂(H₂O)] + HF ⇌ [SiF₃(OH)(H₂O)₂].", "ωB97M-V": 4.1, "PBE0-D3(BJ)": 1.6, "r²SCAN-D4": 2.3}, {"member": "n = 4", "note": "[SiF₃(OH)(H₂O)₂] + HF ⇌ [SiF₄(H₂O)₂] + H₂O.", "ωB97M-V": 5.5, "PBE0-D3(BJ)": 5.7, "r²SCAN-D4": 5.1}], "agreement": {"margin": 0.5, "all methods": {"on_each_member's_sign": {"agree": 3, "disagree": 0, "too_close_to_tell": 1}, "on_each_pair's_order": {"agree": 5, "disagree": 0, "too_close_to_tell": 1}}, "PBE0-D3(BJ) against ωB97M-V": {"on_each_member's_sign": {"agree": 3, "disagree": 0, "too_close_to_tell": 1}, "on_each_pair's_order": {"agree": 5, "disagree": 0, "too_close_to_tell": 1}, "mean_difference": -1.27, "mean_absolute_difference_as_percent_of_the_mean_size": 44.0, "mean_absolute_difference_in_changes_between_members_as_percent_of_their_mean_size": 57.4}, "r²SCAN-D4 against ωB97M-V": {"on_each_member's_sign": {"agree": 3, "disagree": 0, "too_close_to_tell": 1}, "on_each_pair's_order": {"agree": 6, "disagree": 0}, "mean_difference": -1.12, "mean_absolute_difference_as_percent_of_the_mean_size": 36.0, "mean_absolute_difference_in_changes_between_members_as_percent_of_their_mean_size": 26.6}}}, {"quantity": "log₁₀ K of exchange, with no outer waters", "methods_and_checks": ["Single points in def2-TZVPD and SMD water, with any CCSD(T) in a local approximation (DLPNO) and near its basis limit, on B3LYP-D4's structures and vibrations of the lowest forms that a learned potential proposed, at 25 °C. Each species' form was chosen by ωB97M-V, allowing for outer waters, and so needn't be its lowest without them, or in another method. We found too few measured constants of this sort to check it. As a rough guide, this is the check of our binding constants. Against 553 binding constants that were measured, or follow from measured constants, ωB97M-V's values with no outer waters were 9.3 powers of ten off on average (185% of their mean size), with a mean error of +9.3."], "members": [{"member": "n = 1", "note": "[Si(OH)₄] + HF ⇌ [SiF(OH)₃] + H₂O.", "ωB97M-V": 6.5, "PBE0-D3(BJ)": 6.3, "r²SCAN-D4": 6.8, "LC-ωPBE-D3(BJ)": 6.3, "CCSD(T)": 6.7}, {"member": "n = 2", "note": "[SiF(OH)₃] + HF ⇌ [SiF₂(OH)₂] + H₂O.", "ωB97M-V": 4.7, "PBE0-D3(BJ)": 4.6, "r²SCAN-D4": 5.2, "LC-ωPBE-D3(BJ)": 4.5, "CCSD(T)": 5.0}, {"member": "n = 3", "note": "[SiF₂(OH)₂] + HF ⇌ [SiF₃(OH)(H₂O)].", "ωB97M-V": 1.3, "PBE0-D3(BJ)": 0.6, "r²SCAN-D4": 2.0, "LC-ωPBE-D3(BJ)": 0.5, "CCSD(T)": 0.7}, {"member": "n = 4", "note": "[SiF₃(OH)(H₂O)] + HF ⇌ [SiF₄(H₂O)₂].", "ωB97M-V": 4.9, "PBE0-D3(BJ)": 4.0, "r²SCAN-D4": 5.6, "LC-ωPBE-D3(BJ)": 4.7, "CCSD(T)": 3.9}], "agreement": {"margin": 0.5, "all methods": {"on_each_member's_sign": {"agree": 3, "disagree": 0, "too_close_to_tell": 1}, "on_each_pair's_order": {"agree": 5, "disagree": 0, "too_close_to_tell": 1}}, "PBE0-D3(BJ) against ωB97M-V": {"on_each_member's_sign": {"agree": 4, "disagree": 0}, "on_each_pair's_order": {"agree": 5, "disagree": 0, "too_close_to_tell": 1}, "mean_difference": -0.475, "mean_absolute_difference_as_percent_of_the_mean_size": 10.9, "mean_absolute_difference_in_changes_between_members_as_percent_of_their_mean_size": 18.4}, "r²SCAN-D4 against ωB97M-V": {"on_each_member's_sign": {"agree": 4, "disagree": 0}, "on_each_pair's_order": {"agree": 5, "disagree": 0, "too_close_to_tell": 1}, "mean_difference": 0.55, "mean_absolute_difference_as_percent_of_the_mean_size": 12.6, "mean_absolute_difference_in_changes_between_members_as_percent_of_their_mean_size": 8.9}, "LC-ωPBE-D3(BJ) against ωB97M-V": {"on_each_member's_sign": {"agree": 3, "disagree": 0, "too_close_to_tell": 1}, "on_each_pair's_order": {"agree": 5, "disagree": 0, "too_close_to_tell": 1}, "mean_difference": -0.35, "mean_absolute_difference_as_percent_of_the_mean_size": 8.0, "mean_absolute_difference_in_changes_between_members_as_percent_of_their_mean_size": 11.4}, "CCSD(T) against ωB97M-V": {"on_each_member's_sign": {"agree": 4, "disagree": 0}, "on_each_pair's_order": {"agree": 5, "disagree": 0, "too_close_to_tell": 1}, "mean_difference": -0.275, "mean_absolute_difference_as_percent_of_the_mean_size": 12.1, "mean_absolute_difference_in_changes_between_members_as_percent_of_their_mean_size": 29.7}}}, {"quantity": "the product's shortest bond from the centre to that ligand, in Å", "methods_and_checks": ["B3LYP-D4 in C-PCM water, with no outer waters. Each species' form was chosen by ωB97M-V, allowing for outer waters, and so needn't be its lowest without them, or in another method."], "members": [{"member": "n = 1", "note": "In [SiF(OH)₃].", "B3LYP-D4": 1.612}, {"member": "n = 2", "note": "In [SiF₂(OH)₂].", "B3LYP-D4": 1.599}, {"member": "n = 3", "note": "In [SiF₃(OH)(H₂O)].", "B3LYP-D4": 1.609}, {"member": "n = 4", "note": "In [SiF₄(H₂O)₂].", "B3LYP-D4": 1.65}]}]}